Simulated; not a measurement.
{"formula": "Ni5Sb2", "space_group": "C2/m", "property": "orbital make-up of the electronic states", "method": {"name": "r²SCAN, with Löwdin's projections of the states", "program": "our DFT code", "known_error": "In our tests on 61 crystals, our DFT code and VASP agreed within 0.05 eV on a centre and 1 point on a share nine times in ten, but another choice of orbitals often changes a share by 10 to 60% of itself, and typically moves a centre by 0.1 eV, or by 0.3 for an early metal's d and 0.7 for a metal's p."}, "notes": ["Our DFT code projects the states on free atoms' orbitals, made orthogonal by Löwdin's method, and our own script averages over energy, so counts and shares are approximate.", "A shell's centre is the mean energy of the middle 80% of its filled states, over all its element's atoms, and its marks are the means around their 10% and 90% points. Its count includes its share of the bonds, so a formally empty shell has one too.", "Energies are from the Fermi level, and states are counted down to −12 eV, or −17 for Sb 5s and Sb 5p. A shell may have gaps between its marks, so its centre is a mean and needn't be a level. Weight in a distant band can pull a mark far out, and the centre too.", "Densities of states are of both spins, and are converged to about 5%, except beside narrow peaks and in dips. Those at the Fermi level are averaged over about 0.1 eV, so beside a steep edge they take in its tail.", "The rest of the states lies in shells that aren't named, such as most elements' outer s, or in no orbital, as between the atoms. Most metals' empty p shells aren't projected on, so their neighbours' counts and shares take in part of that weight.", "These states are calculated without spin–orbit coupling, which would split Sb 5p.", "The remaining notes are on the crystal's structure and ground state.", "A measured crystal that otherwise matches it is reported with a distortion to a lower symmetry, which the calculated one lacks."], "caution": "The crystal's structure or ground state is in some doubt; see the notes after the results.", "values": {"filled_shells": {"Ni 3d": {"electrons_per_atom": 9.0, "centre_eV": -1.9, "lower_mark_eV": -3.8, "upper_mark_eV": -0.7}, "Sb 5s": {"electrons_per_atom": 1.6, "centre_eV": -10.83, "lower_mark_eV": -12.3, "upper_mark_eV": -5.6}, "Sb 5p": {"electrons_per_atom": 3.6, "centre_eV": -4.94, "lower_mark_eV": -7.1, "upper_mark_eV": -2.0}}, "states_at_the_fermi_level_per_eV_per_atom": 0.73, "mean_states_per_eV_per_atom_in_ranges_from_the_fermi_level": {"−1.5 to 0 eV": 1.87, "−0.3 to 0 eV": 0.76, "0 to 0.3 eV": 0.61, "0 to 1.5 eV": 0.41}, "shares_at_the_fermi_level_percent": {"Ni 3d": 76, "Sb 5p": 15, "Sb 5s": 3, "the rest": 7}, "states_at_the_fermi_level_per_eV_per_atom_of_its_element": {"Ni 3d": 0.78, "Sb 5s": 0.071, "Sb 5p": 0.38}}, "structure": {"cell": {"a": 12.844, "b": 5.397, "c": 6.078, "beta": 117.94}, "sites": [["Ni", "4g", 0, 0.249, 0], ["Ni", "4i", 0.1036, 0, 0.4039], ["Ni", "4i", 0.3735, 0, 0.1519], ["Ni", "8j", 0.23, 0.2492, 0.2566], ["Sb", "4i", 0.1261, 0, 0.8487], ["Sb", "4i", 0.3955, 0, 0.599]], "relaxed_in": "r²SCAN", "starting_structure": "a measured one from the Crystallography Open Database"}, "ground_state": {"method": "r²SCAN", "program": "our DFT code", "energy_above_hull_meV_per_atom": 21, "magnetic_order": "none"}, "notes_on_the_results": {"notes": ["Within 1.5 eV of the Fermi level the density of states, per eV and atom and averaged over about 0.1 eV, is highest (3.42) at −1.25 eV. It stays above half of that from −2.53 to −0.58 eV. Within 1.5 eV of the Fermi level it is lowest (0.27) at +1.35 eV.", "The remaining notes are on the crystal's structure and ground state.", "The crystal's relaxation began in space group C2 with 14 atoms in the primitive cell, and ended within 0.03 Å of the higher symmetry of space group C2/m.", "Learned potentials relaxed some other structures of this formula and put them higher, and DFT didn't calculate them, so one may still be lower."]}, "run_times": {"this_property": ["Our DFT code, r²SCAN single point with density of states (14 atoms, 7×7×7 k-mesh, 2,352-point k-mesh for the density of states): 70 s on 16 vCPUs (AMD EPYC)."]}}